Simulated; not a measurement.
{"formula": "Cs4U3NpS12", "space_group": "Im-3m", "property": "Bader charges", "method": {"name": "r²SCAN+rVV10, with Bader's analysis of the density", "program": "our DFT code", "known_error": "In our tests on over 100 crystals, our DFT code's and VASP's mean charges of an element differed by 0.01 e in the median, and by about 0.3 e at most, in perchlorates, where our DFT code's match a calculation with all the electrons."}, "notes": ["Sites are numbered by element in the order of the structure's list, and are given only where an element's atoms differ by 0.05 e or more.", "A range is over the atoms of one site, which the magnetic order or its distortion makes unlike.", "A Bader charge is not an oxidation state: in a salt it's usually smaller, and in an alloy it also counts how the atoms share the space.", "Our own script averages the atoms' charges, and gives any maximum of the density on a bond between two like atoms of a non-metal or metalloid to those atoms.", "The values leave out spin–orbit coupling.", "The remaining notes are on the crystal's structure and ground state.", "A partly filled 5f shell has several states in r²SCAN, and a calculation can end in one that is up to 0.1 eV per atom above the lowest, with another gap and another ranking of the magnetic orders.", "The ground state's moments on uranium and neptunium are the spins alone, without the orbital moments that spin–orbit coupling brings. The real moments on uranium and neptunium, and their order, may be quite different, or they may vanish.", "r²SCAN puts the filled 5f levels of uranium and neptunium too high and the empty ones too low, so the real gap may be much wider than r²SCAN's.", "The ground state's two gaps alone don't show whether spin–orbit coupling has inverted the bands.", "With spin–orbit coupling a gap in r²SCAN+rVV10 is usually too narrow, unless the bands are inverted, so it needn't be nearer the real one than the gap without.", "r²SCAN+rVV10 can choose the wrong magnetic order, or give one to a crystal that really has none."], "caution": "The crystal's structure or ground state is in some doubt; see the notes after the results.", "values": {"mean_charges_e": {"Cs": 0.81, "U": 2.18, "Np": 2.04, "S": -0.99}, "charges_of_unlike_sites_e": {"S1": -0.97, "S2": {"from": -1.02, "to": -0.96}}, "mean_basin_volumes_Å3": {"Cs": 34.5, "U": 18.1, "Np": 19.1, "S": 29.9}}, "structure": {"cell": {"a": 10.444}, "sites": [["Cs", "8c", 0.25, 0.25, 0.25], ["U", "6b", 0, 0.5, 0.5], ["Np", "2a", 0, 0, 0], ["S", "12d", 0.25, 0, 0.5], ["S", "12e", 0.2555, 0, 0]], "relaxed_in": "r²SCAN+rVV10", "starting_structure": "a calculated one from the Alexandria database"}, "ground_state": {"method": "r²SCAN+rVV10", "program": "our DFT code", "energy_above_hull_meV_per_atom": 0, "magnetic_order": "ferrimagnetic", "kind_of_order_is_decided_in_this_method": false}, "notes_on_the_results": {"notes": ["The remaining notes are on the crystal's structure and ground state.", "The magnetic order is undecided, since the lowest states are too close to rank with confidence.", "A distortion to a lower symmetry shifts atoms by up to 0.05 Å, which is averaged out in the structure that is given."]}, "run_times": {"this_property": ["Our DFT code, r²SCAN+rVV10 single point with Bader charges (20 atoms, 4×4×4 k-mesh, spin-polarised): 45 s on 16 vCPUs (AMD EPYC)."]}}